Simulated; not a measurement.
{"formula": "Ba2AuBi", "space_group": "P4/mmm", "property": "relaxed structure and formation energy", "method": {"name": "r²SCAN+rVV10", "program": "our DFT code"}, "notes": ["A learned potential took the relaxation's first steps, and DFT finished it. No distortion of lower symmetry was looked for, except any that an order of spins or orbitals brings, so the crystal may be unstable against one.", "The values with spin–orbit coupling rest on a further run, with no atom moved. All the others leave it out. In our tests on six compounds, our DFT code and VASP differed by 0.01 eV per atom on average in the coupling's effect on the formation energy.", "The hull is built from a list of measured and predicted phases of these elements, in the same method. Most of those were relaxed by a learned potential and then loosely by DFT, which in a few left the potential's cell as it was.", "In our tests the cohesive energies of 22 transition metals missed by 0.4 eV per atom on average, and a compound carries its elements' errors in proportion.", "Without spin–orbit coupling, which lowers free atoms of Tl, Pb, Bi and Po, the cohesive energy is too high.", "The states at the Fermi level are averaged over about 0.1 eV.", "The formation energy is relative to bcc Ba, fcc Au and rhombohedral Bi."], "structure": {"cell": {"a": 5.821, "c": 4.202}, "sites": [["Ba", "2e", 0, 0.5, 0.5], ["Au", "1a", 0, 0, 0], ["Bi", "1c", 0.5, 0.5, 0]], "relaxed_in": "r²SCAN+rVV10", "before_relaxation": {"source": "a calculated one from the Open Quantum Materials Database", "space_group": "P4/mmm", "cell": {"a": 5.91, "c": 4.254}, "sites": [["Ba", "2e", 0, 0.5, 0.5], ["Au", "1a", 0, 0, 0], ["Bi", "1c", 0.5, 0.5, 0]]}}, "values": {"formation_energy_eV_per_atom": -0.933, "energy_above_hull_meV_per_atom": 117, "cohesive_energy_eV_per_atom": 3.64, "band_gap_eV": 0.0, "states_at_fermi_level_per_eV_per_atom": 0.32, "unenhanced_sommerfeld_coefficient_mJ_per_K2_per_mol_of_atoms": 0.76, "density_g_per_cm3": 7.94, "volume_Å3_per_atom": 35.6, "magnetic_order": "none", "formation_energy_with_spin_orbit_eV_per_atom": -0.921, "band_gap_with_spin_orbit_eV": 0.0, "states_at_fermi_level_with_spin_orbit_per_eV_per_atom": 0.35, "dimensions_of_bonding": 3, "is_polar": false, "nearest_neighbours_Å": {"Ba–Au": 3.59, "Ba–Bi": 3.59}, "neighbours": {"Ba": "4 Au at 3.59 Å, 4 Bi at 3.59 Å and 6 Ba (4 at 4.12 and 2 at 4.20 Å)", "Au": "8 Ba at 3.59 Å", "Bi": "8 Ba at 3.59 Å"}, "lowest_mixture_of_other_formulas": [{"formula": "Ba5AuBi3", "space_group": "P6_3/mcm", "share_of_atoms": 0.75, "formation_energy_eV_per_atom": -1.143, "structure_is_from": "our own calculations"}, {"formula": "BaAu2", "space_group": "P6/mmm", "share_of_atoms": 0.25, "formation_energy_eV_per_atom": -0.771, "structure_is_from": "the Materials Project"}], "energy_above_that_mixture_meV_per_atom": 117}, "notes_on_the_results": {"notes": ["Another structure of this formula, one from the Materials Project in space group Fm-3m, lies 93 meV per atom below the crystal. That structure has a formation energy of −1.026 eV per atom and 35.6 Å³ per atom, and is listed with 4 atoms in its primitive cell. On its own mesh of k-points, that structure's gap is 0.9 eV in r²SCAN+rVV10 (a full calculation, which looks between those k-points, may find it up to 1 eV narrower, or closed).", "No lower state came from starting with parallel or opposed spins."], "on_the_method": {"known_error": "On compounds with a large volume per atom in our tests, it missed measured formation enthalpies by 0.06 eV per atom and volumes by 1.7% on average. Its competing phases and elements may have used any of our builds. Put on one zero, their energies agreed within 0.13 meV per atom in nine of ten, but about one magnetic run in fifty ended in another state."}}, "run_times": {"relaxation_and_ground_state": ["The learned potential PET-MAD, first guess at the structure, which DFT may not use (4 atoms): 14 s on 4 vCPUs (AMD EPYC).", "Our DFT code, r²SCAN+rVV10 single point, 9 runs: from 7 s (4 atoms, 216 k-points, light settings) to 18 s (8 atoms, 108 k-points, spin-polarised, light settings) on 4 vCPUs (Intel Xeon), summing to 1.8 min.", "Our DFT code, r²SCAN+rVV10 single point (8 atoms, 160 k-points, spin-polarised, light settings): 13 s on 16 vCPUs (Intel Xeon).", "Our DFT code, r²SCAN+rVV10 relaxation (4 atoms, 250 k-points, 5 steps): 17 s on 4 vCPUs (Intel Xeon).", "Our DFT code, r²SCAN+rVV10 relaxation (4 atoms, 1,408 k-points, 4 steps): 30 s on 16 vCPUs (AMD EPYC).", "Our DFT code, r²SCAN+rVV10 single point with band energies (4 atoms, 300 k-points, bands at 163 k-points): 14 s on 4 vCPUs (Intel Xeon).", "Our DFT code, r²SCAN+rVV10 single point with density of states (4 atoms, 1,024 k-points): 27 s on 4 vCPUs (Intel Xeon).", "Our DFT code, r²SCAN+rVV10+SOC single point with density of states (4 atoms, 1,024 k-points): 20 s on 16 vCPUs (Intel Xeon).", "Together these used 29 vCPU-minutes."]}}